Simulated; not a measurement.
{"formula": "GaCl3", "space_group": "C2/m", "property": "relaxed structure and ground state", "method": {"name": "r²SCAN+rVV10", "program": "dft", "in_general": "The crystal is relaxed with density functional theory in a plane-wave PAW code, using r²SCAN+rVV10, with spin. That is r²SCAN, a meta-GGA functional, with the nonlocal rVV10 term for dispersion forces. DFT starts from a learned potential's guess (PET-MAD or PET-OMat) where that lies near the starting structure, and from the starting structure too where the guess goes far. A few collinear magnetic orders are tried wherever a moment survives, and the relaxation keeps the starting symmetry unless such an order lowers it. All this is at 0 K, for perfectly ordered crystals, without zero-point energy, spin–orbit coupling or a Hubbard U."}, "structure": {"cell": {"a": 11.947, "b": 6.742, "c": 6.959, "beta": 125.78}, "sites": [["Ga", "4i", 0.1599, 0, 0.2322], ["Cl", "4g", 0, 0.2414, 0], ["Cl", "4i", 0.1937, 0, 0.5682], ["Cl", "4i", 0.3231, 0, 0.1965]], "relaxed_in": "r²SCAN+rVV10", "starting_structure": "a measured one from the Crystallography Open Database", "before_relaxation": {"space_group": "C2/m", "cell": {"a": 11.948, "b": 6.855, "c": 7.05, "beta": 125.69}, "sites": [["Ga", "4i", 0.1587, 0, 0.23], ["Cl", "4g", 0, 0.2369, 0], ["Cl", "4i", 0.1924, 0, 0.5591], ["Cl", "4i", 0.3213, 0, 0.1953]]}}, "values": {"volume_Å3_per_atom": 28.42, "density_g_per_cm3": 2.57, "formation_energy_eV_per_atom": -1.361, "cohesive_energy_eV_per_atom": 3.1, "band_gap_eV": 4.7, "least_direct_gap_eV": 4.71, "magnetic_order": "none"}, "measured": ["Measured at an unlisted temperature: a = 11.948 Å, b = 6.855 Å, c = 7.050 Å and β = 125.69° (Zeitschrift für Kristallographie 219, 88, 2004; COD 8103997). The relaxed volume is 3.0% smaller. In the measured cell, the relaxed fractional coordinates put every atom within 0.06 Å of its measured place."], "notes_on_the_results": {"notes": ["Relaxed GaCl₃: space group C2/m, 8 atoms in the primitive cell, 28.42 Å³ per atom, 2.57 g/cm³", "Neighbours: Ga has 4 Cl (1 at 2.11, 1 at 2.13 and 2 at 2.30 Å) [GaCl₄ tetrahedron, angles 90 to 122°]. Cl1 has 2 Ga at 2.30 Å (90° apart). Cl2 has 1 Ga at 2.13 Å. Cl3 has 1 Ga at 2.11 Å. The shortest Ga–Ga distance is 3.26 Å.", "The strongest bonds, judged by their lengths, form separate Ga₂Cl₆ groups, and the shortest contact between those is Cl–Cl at 3.49 Å.", "Formation energy: −1.361 eV per atom, from α-Ga (space group Cmce) and Cl₂ molecules.", "Magnetism: no moments survive from a start with parallel spins.", "Band gap (r²SCAN+rVV10): 4.70 eV, indirect, from a point near k = (0.13, 0, 0.12) to Γ. At their nearest, the two edges' k-points lie 0.19 Å⁻¹ apart. The least direct gap is 4.71 eV, at Γ. Here k is in the reciprocal axes of the conventional cell."]}, "run_times": {"this_calculation": ["r²SCAN+rVV10 single point (8 atoms, 48 k-points, spin-polarised): 6 s on 4 vCPUs (AMD EPYC).", "r²SCAN+rVV10 relaxation, 2 runs (8 atoms): 5 s (192 k-points, 2 steps) and 14 s (48 k-points, 8 steps) on 16 vCPUs.", "r²SCAN+rVV10 single point with band energies, 2 runs (8 atoms, 48 k-points): 5 s (bands at 16 k-points) and 10 s (bands at 69 k-points) on 4 vCPUs (AMD EPYC).", "Together these used 6.5 vCPU-minutes."]}}